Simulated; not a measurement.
{"formula": "LiRh4In3", "space_group": "I4/mmm", "property": "relaxed structure and formation energy", "method": {"name": "r²SCAN", "program": "dft", "known_error": "On alloys and other crystals with few anions or none in our tests, it missed measured formation enthalpies by 0.05 eV per atom and volumes by 1.5% on average. Its competing phases and elements may have used any of our builds. Put on one zero, their energies agreed within 0.13 meV per atom in nine of ten, but about one magnetic run in fifty ended in another state."}, "notes": ["A learned potential took the relaxation's first steps, and DFT finished it. No distortion of lower symmetry was looked for, except any that an order of spins or orbitals brings, so the crystal may be unstable against one.", "The hull is built from a list of measured and predicted phases of these elements, in the same method. Most of those were relaxed by a learned potential and then loosely by DFT, which in a few left the potential's cell as it was.", "In our tests the cohesive energies of 22 transition metals missed by 0.4 eV per atom on average, and a compound carries its elements' errors in proportion.", "The states at the Fermi level are averaged over about 0.1 eV.", "A label such as In1 counts that element's sites, in the structure's order.", "The formation energy is relative to bcc Li, fcc Rh and tetragonal In.", "Our list of phases has no other structure of this formula, so none was compared."], "structure": {"cell": {"a": 4.465, "c": 12.524}, "sites": [["Li", "2a", 0, 0, 0], ["Rh", "8g", 0, 0.5, 0.1235], ["In", "2b", 0, 0, 0.5], ["In", "4e", 0, 0, 0.2447]], "relaxed_in": "r²SCAN", "before_relaxation": {"source": "a calculated one from the Alexandria database", "space_group": "I4/mmm", "cell": {"a": 4.507, "c": 12.648}, "sites": [["Li", "2a", 0, 0, 0], ["Rh", "8g", 0, 0.5, 0.1232], ["In", "2b", 0, 0, 0.5], ["In", "4e", 0, 0, 0.2446]]}}, "values": {"formation_energy_eV_per_atom": -0.484, "energy_above_hull_meV_per_atom": 1, "cohesive_energy_eV_per_atom": 4.3, "band_gap_eV": 0.0, "states_at_fermi_level_per_eV_per_atom": 0.33, "unenhanced_sommerfeld_coefficient_mJ_per_K2_per_mol_of_atoms": 0.78, "density_g_per_cm3": 10.15, "volume_Å3_per_atom": 15.61, "magnetic_order": "none", "dimensions_of_bonding": 3, "is_polar": false, "nearest_neighbours_Å": {"Rh–In": 2.7, "Li–Rh": 2.72}, "neighbours": {"Li": "8 Rh at 2.72 Å and 6 In (2 at 3.06 and 4 at 3.16 Å)", "Rh": "6 In (2 at 2.70, 2 at 2.72 and 2 at 2.78 Å), 2 Li at 2.72 Å and 6 Rh (1 at 3.09, 4 at 3.16 and 1 at 3.17 Å)", "In1": "8 Rh at 2.72 Å, 4 Li at 3.16 Å and 2 In at 3.20 Å", "In2": "8 Rh (4 at 2.70 and 4 at 2.78 Å), 1 Li at 3.06 Å and 5 In (4 at 3.16 and 1 at 3.20 Å)"}, "lowest_mixture_of_other_formulas": [{"formula": "LiRh6In5", "space_group": "Cmmm", "share_of_atoms": 0.833, "formation_energy_eV_per_atom": -0.516, "structure_is_from": "Alexandria"}, {"formula": "Li3Rh3In2", "space_group": "Pn-3m", "share_of_atoms": 0.111, "formation_energy_eV_per_atom": -0.421, "structure_is_from": "our own calculations"}, {"formula": "LiRh3", "space_group": "Imm2", "share_of_atoms": 0.056, "formation_energy_eV_per_atom": -0.138, "structure_is_from": "the Materials Project"}], "energy_above_that_mixture_meV_per_atom": 1}, "notes_on_the_results": {"notes": ["The relaxed crystal is itself among the listed phases, one from Alexandria.", "No lower state came from starting with parallel spins."]}, "run_times": {"relaxation_and_ground_state": ["The learned potential PET-MAD, first guess at the structure, which DFT may not use (8 atoms): 16 s on 4 vCPUs (Intel Xeon).", "r²SCAN single point, 5 runs (8 atoms): from 7 s (243 k-points, light settings) to 19 s (243 k-points, spin-polarised, light settings) on 4 vCPUs (Intel Xeon), summing to 65 s.", "r²SCAN relaxation (8 atoms, 288 k-points, 4 steps): 14 s on 4 vCPUs (Intel Xeon).", "r²SCAN relaxation (8 atoms, 800 k-points, 4 steps): 6 s on 16 vCPUs (Intel Xeon).", "r²SCAN single point with band energies (8 atoms, 400 k-points, bands at 172 k-points): 33 s on 4 vCPUs (Intel Xeon).", "Together these used 10 vCPU-minutes."]}}